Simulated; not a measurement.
{"formula": "CsRbUO4", "space_group": "I4mm", "property": "refractive index and optical absorption", "method": {"name": "r²SCAN with spin–orbit coupling, by independent particles, with the shift that would give HSE06's gap without the coupling, and without excitons, local fields or phonons", "program": "dft", "known_error": "In our tests it missed 15 measured gaps of compounds of Tl, Pb or Bi by 0.4 eV on average, mostly too low, and eight refractive indices were 4% too high."}, "notes": ["Each transition is smeared by 0.1 eV, which limits how well an onset is placed.", "The remaining notes are on the crystal's structure and ground state.", "Where empty 5f levels set the gap, that in r²SCAN can be far narrower than a hybrid functional's, and we haven't tested it against measurement.", "With spin–orbit coupling a gap in r²SCAN is usually too narrow, so it needn't be nearer the real one than the gap without."], "caution": "Some of these results are doubtful; see the notes after them.", "structure": {"cell": {"a": 4.383, "c": 14.568}, "sites": [["Cs", "2a", 0, 0, 0], ["Rb", "2a", 0, 0, 0.3067], ["U", "2a", 0, 0, 0.6601], ["O", "2a", 0, 0, 0.5278], ["O", "2a", 0, 0, 0.7923], ["O", "4b", 0, 0.5, 0.1613]], "relaxed_in": "r²SCAN", "starting_structure": "a calculated one from the Alexandria database"}, "values": {"refractive_index_at_long_wavelengths": 1.86, "electronic_permittivity": 3.47, "refractive_index_at_589_nm": 1.9, "refractive_index_at_589_nm_by_polarisation": {"across c": 1.9, "along c": 1.91}, "birefringence_at_long_wavelengths": 0.018, "birefringence_at_589_nm": 0.001, "abbe_number": 27, "onset_of_direct_absorption_at_1_per_μm_eV": 3.83, "onset_above_band_gap_eV": 0.64, "onset_of_direct_absorption_at_10_per_μm_eV": 4.43, "direct_absorption_at_589_nm_per_μm": 0, "efficiency_of_an_ideal_solar_cell_0.5_μm_thick_by_direct_absorption_percent": 0.4}, "ground_state": {"method": "r²SCAN", "program": "dft", "energy_above_hull_meV_per_atom": 5, "magnetic_order": "none"}, "notes_on_the_results": {"notes": ["Every transition is moved up by 1.74 eV, which without the coupling would make the least direct gap 3.88 eV, as in HSE06. The coupling narrows r²SCAN's least direct gap by 0.35 eV, to 1.78 eV, which the shift makes 3.53 eV. It narrows r²SCAN's band gap by 0.54 eV, and the same change turns the 3.72 eV in HSE06 into 3.18 eV.", "Some polarisation reaches 1 per μm at 3.76 eV, and at 4.25 eV all of them do, a spread of 0.49 eV. By axis, it is first reached at 3.76 eV across c and 4.25 eV along c.", "Up to 11 eV, the mean ε₂, smoothed by 0.1 eV, has 5 peaks, of which the lowest in energy and the most prominent are 1.1 at 4.6 eV, 2.0 at 5.2 eV, 2.4 at 6.5 eV and 3.8 at 9.4 eV.", "Sunlight (AM1.5G) offers 1.1 mA/cm² above the band gap of 3.18 eV, of which a film 500 nm thick on a mirror, with no reflection at its front, absorbs 0.1 by direct transitions. With only the radiative loss of a perfect absorber with that gap, a film's efficiency would be 0.4%. With so indirect a gap a real film also absorbs with a phonon's help, as silicon does, and could be far more efficient.", "Without the coupling, by the same functional and shift, absorption would reach 1 per μm at 4.51 eV, which is 0.79 eV above its band gap of 3.72 eV; the spread between polarisations would be 0.30 eV; the index at 589 nm would be 1.91; the Abbe number would be 28.1; a film's efficiency would be 0.0%.", "With an empty 5f shell, the real absorption can begin far under HSE06's gap. UO₃'s begins about 1 eV under it (Wei et al., Chem. Sci. 16, 6744, 2025), and uranyl salts absorb from 2.5 eV (Skrodzki et al., Sci. Rep. 8, 11629, 2018), though our HSE06 gives UO₂F₂ a gap of 5.0 eV. r²SCAN misplaces the f levels of uranium, so the transitions from or to them are unreliable.", "HSE06's own gap with the coupling is 3.05 eV, where this spectrum takes 3.18."]}, "run_times": {"this_property": ["r²SCAN single point (7 atoms, 64 k-points): 8 s on 4 vCPUs (Intel Xeon).", "HSE06 single point with band energies (7 atoms, 64 k-points, bands at 2 k-points): 20 s on 16 vCPUs (Intel Xeon).", "r²SCAN+SOC single point with band energies (7 atoms, 64 k-points, with a search for the band edges over many further k-points): 7 s on 16 vCPUs (Intel Xeon).", "r²SCAN+SOC single point with independent-particle optics (7 atoms, 147 k-points, 18,375-point k-mesh for the optics, 80 empty bands): 13 min on 32 vCPUs (Intel Xeon).", "r²SCAN single point with independent-particle optics (7 atoms, 147 k-points, 18,375-point k-mesh for the optics, 68 bands): 89 s on 16 vCPUs (Intel Xeon).", "r²SCAN single point with independent-particle optics (7 atoms, 147 k-points, 68 bands, k·p interpolation between the k-points): 36 s on 4 vCPUs (Intel Xeon).", "Together these used 7.6 vCPU-hours."]}}